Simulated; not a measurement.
{"formula": "Sc3MoRu4", "space_group": "P4/mmm", "property": "relaxed structure and formation energy", "method": {"name": "r²SCAN", "program": "dft", "known_error": "On alloys and other crystals with few anions or none in our tests, it missed measured formation enthalpies by 0.05 eV per atom and volumes by 1.5% on average. Its competing phases and elements may have used any of our builds. Put on one zero, their energies agreed within 0.13 meV per atom in nine of ten, but about one magnetic run in fifty ended in another state."}, "notes": ["A learned potential took the relaxation's first steps, and DFT finished it. No distortion of lower symmetry was looked for, except any that an order of spins or orbitals brings, so the crystal may be unstable against one.", "The hull is built from a list of measured and predicted phases of these elements, in the same method. Most of those were relaxed by a learned potential and then loosely by DFT, which in a few left the potential's cell as it was.", "In our tests the cohesive energies of 22 transition metals missed by 0.4 eV per atom on average, and a compound carries its elements' errors in proportion.", "The states at the Fermi level are averaged over about 0.1 eV.", "A label such as Sc1 counts that element's sites, in the structure's order.", "The formation energy is relative to hcp Sc (ferromagnetic in r²SCAN, unlike the real metal; the moments lower that metal by about 40 meV per Sc atom), bcc Mo and hcp Ru."], "structure": {"cell": {"a": 3.15, "c": 12.789}, "sites": [["Sc", "1a", 0, 0, 0], ["Sc", "2g", 0, 0, 0.2468], ["Mo", "1b", 0, 0, 0.5], ["Ru", "2h", 0.5, 0.5, 0.1277], ["Ru", "2h", 0.5, 0.5, 0.3847]], "relaxed_in": "r²SCAN", "before_relaxation": {"source": "a calculated one from the Alexandria database", "space_group": "P4/mmm", "cell": {"a": 3.165, "c": 12.882}, "sites": [["Sc", "1a", 0, 0, 0], ["Sc", "2g", 0, 0, 0.2463], ["Mo", "1b", 0, 0, 0.5], ["Ru", "2h", 0.5, 0.5, 0.1278], ["Ru", "2h", 0.5, 0.5, 0.384]]}}, "values": {"formation_energy_eV_per_atom": -0.448, "energy_above_hull_meV_per_atom": 60, "cohesive_energy_eV_per_atom": 5.81, "band_gap_eV": 0.0, "states_at_fermi_level_per_eV_per_atom": 0.41, "unenhanced_sommerfeld_coefficient_mJ_per_K2_per_mol_of_atoms": 0.97, "density_g_per_cm3": 8.31, "volume_Å3_per_atom": 15.86, "magnetic_order": "none", "dimensions_of_bonding": 3, "is_polar": false, "nearest_neighbours_Å": {"Mo–Ru": 2.67, "Sc–Ru": 2.7}, "neighbours": {"Sc1": "8 Ru at 2.76 Å and 6 Sc (4 at 3.15 and 2 at 3.16 Å)", "Sc2": "8 Ru (4 at 2.70 and 4 at 2.84 Å), 5 Sc (4 at 3.15 and 1 at 3.16 Å) and 1 Mo at 3.24 Å", "Mo": "8 Ru at 2.67 Å, 4 Mo at 3.15 Å and 2 Sc at 3.24 Å", "Ru1": "8 Sc (4 at 2.70 and 4 at 2.76 Å) and 4 Ru at 3.15 Å", "Ru2": "4 Mo at 2.67 Å, 4 Sc at 2.84 Å and 5 Ru (1 at 2.95 and 4 at 3.15 Å)"}, "lowest_mixture_of_other_formulas": [{"formula": "Sc5MoRu6", "space_group": "Immm", "share_of_atoms": 0.9, "formation_energy_eV_per_atom": -0.539, "structure_is_from": "Alexandria"}, {"formula": "MoRu3", "space_group": "P6_3/mmc", "share_of_atoms": 0.067, "formation_energy_eV_per_atom": -0.05, "structure_is_from": "the Materials Project"}, {"formula": "Mo", "share_of_atoms": 0.033}], "energy_above_that_mixture_meV_per_atom": 40}, "notes_on_the_results": {"notes": ["The crystal lies 60 meV per atom above another structure of this formula, one built by analogy with a form of CeSc₃Ru₄, in space group R-3m. That structure has a formation energy of −0.508 eV per atom and 15.8 Å³ per atom, and is listed with 8 atoms in its primitive cell. On its own mesh of k-points, that structure's gap is zero in r²SCAN.", "No lower state came from starting with parallel or opposed spins."]}, "run_times": {"relaxation_and_ground_state": ["The learned potential PET-MAD, first guess at the structure, which DFT may not use (8 atoms): 15 s on 4 vCPUs (AMD EPYC).", "r²SCAN single point, 9 runs: from 12 s (8 atoms, 256 k-points, light settings) to 40 s (16 atoms, 128 k-points, spin-polarised, light settings) on 4 vCPUs (Intel Xeon), summing to 3.7 min.", "r²SCAN single point (16 atoms, 128 k-points, spin-polarised, light settings): 7 s on 16 vCPUs (AMD EPYC).", "r²SCAN relaxation (8 atoms, 288 k-points, 6 steps): 27 s on 4 vCPUs (Intel Xeon).", "r²SCAN relaxation (8 atoms, 676 k-points, 4 steps): 14 s on 16 vCPUs (Intel Xeon).", "r²SCAN single point with band energies (8 atoms, 324 k-points, bands at 198 k-points): 25 s on 4 vCPUs (Intel Xeon).", "Together these used 25 vCPU-minutes."]}}